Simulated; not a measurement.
{"formula": "FeOTe", "space_group": "Cmmm", "property": "relaxed structure and formation energy", "method": {"name": "r²SCAN", "program": "dft", "known_error": "On oxides and halides in our tests, it missed measured formation enthalpies by 0.07 eV per atom and volumes by 1% on average. Its competing phases and elements may have used any of our builds. Put on one zero, their energies agreed within 0.13 meV per atom in nine of ten, but about one magnetic run in fifty ended in another state."}, "notes": ["The values with spin–orbit coupling rest on a further run, with no atom moved and the spins started along c. All the others leave it out.", "The hull is built from a list of measured and predicted phases of these elements, in the same method. Most of those were relaxed by a learned potential and then loosely by DFT, which in a few left the potential's cell as it was.", "In our tests the cohesive energies of 22 transition metals missed by 0.4 eV per atom on average, and a compound carries its elements' errors in proportion.", "The states at the Fermi level are averaged over about 0.1 eV.", "Without a U, r²SCAN can turn an insulating oxide or halide with moments into a metal.", "r²SCAN can give a metal moments that are too large, or that the real one lacks, and can choose the wrong order."], "caution": "Some of these results are doubtful; see the notes after them.", "values": {"formation_energy_eV_per_atom": -0.764, "energy_above_hull_meV_per_atom": 214, "cohesive_energy_eV_per_atom": 4.02, "band_gap_eV": 0.0, "states_at_fermi_level_per_eV_per_atom": 0.51, "unenhanced_sommerfeld_coefficient_mJ_per_K2_per_mol_of_atoms": 1.19, "density_g_per_cm3": 6.49, "volume_Å3_per_atom": 17.0, "magnetic_order": "antiferromagnetic", "kind_of_order_is_decided_in_this_method": true, "net_moment_μB_per_formula_unit": 0.0, "formation_energy_with_spin_orbit_eV_per_atom": -0.76, "band_gap_with_spin_orbit_eV": 0.0, "states_at_fermi_level_with_spin_orbit_per_eV_per_atom": 0.51, "dimensions_of_bonding": 3, "is_polar": false, "nearest_neighbours_Å": {"Fe–O": 1.93, "Fe–Te": 2.93}, "neighbours": {"Fe": "4 O (2 at 1.93 and 2 at 2.25 Å, the nearest two 180° apart) and 2 Te at 2.93 Å [FeO₄Te₂ octahedron, uneven bonds]", "O": "4 Fe (2 at 1.93 and 2 at 2.25 Å, the nearest two 180° apart)", "Te": "2 Fe at 2.93 Å and 4 Te at 2.96 Å"}, "shortest_distances_of_other_pairs_Å": {"Fe–Fe": 2.96}, "lowest_mixture_of_other_formulas": [{"formula": "Fe3O4", "space_group": "Fd-3m", "share_of_atoms": 0.583, "formation_energy_eV_per_atom": -1.639, "structure_is_from": "the Materials Project"}, {"formula": "Te", "share_of_atoms": 0.25}, {"formula": "FeTe", "space_group": "Cmme", "share_of_atoms": 0.167, "formation_energy_eV_per_atom": -0.134, "structure_is_from": "the Materials Project"}], "energy_above_that_mixture_meV_per_atom": 214}, "structure": {"cell": {"a": 3.868, "b": 4.494, "c": 5.869}, "sites": [["Fe", "2a", 0, 0, 0], ["O", "2b", 0.5, 0, 0], ["Te", "2d", 0, 0, 0.5]], "relaxed_in": "r²SCAN", "before_relaxation": {"source": "a calculated one from the Alexandria database", "space_group": "Pmmn", "origin_choice": 2, "cell": {"a": 3.966, "b": 4.275, "c": 7.132}, "sites": [["Fe", "2a", 0.25, 0.25, 0.0451], ["O", "2b", 0.25, 0.75, 0.9982], ["Te", "2a", 0.25, 0.25, 0.4526]]}}, "notes_on_the_results": {"notes": ["DFT reaches this structure both by itself and after a learned potential has taken the relaxation's first steps. No distortion of lower symmetry was looked for, except any that an order of spins or orbitals brings, so the crystal may be unstable against one.", "The crystal's relaxation began in space group Pmmn with 6 atoms in the primitive cell, and ended within 0.03 Å of the higher symmetry of space group Cmmm.", "Through its 4 O and 2 Te, Fe shares edges with 4 Fe, and corners with 6 Fe (Fe–O/Te–Fe 180°).", "The formation energy is relative to ferromagnetic bcc Fe, O₂ molecules and trigonal Te.", "Another structure of this formula, one from Alexandria in space group Amm2, lies 49 meV per atom below the crystal. That structure has a formation energy of −0.813 eV per atom and 17.9 Å³ per atom, and is listed with 6 atoms in its primitive cell. On its own mesh of k-points, that structure's gap is zero in r²SCAN (a full calculation may find another magnetic order, and a gap that differs by about 1 eV)."]}, "run_times": {"relaxation_and_ground_state": ["The learned potential PET-OMat, first guess at the structure, which DFT may not use (6 atoms): 15 s on 4 vCPUs (Intel Xeon).", "r²SCAN single point, 18 runs: from 12 s (6 atoms, 420 k-points, light settings) to 37 s (12 atoms, 45 k-points, spin-polarised) on 4 vCPUs (Intel Xeon), summing to 7.5 min.", "r²SCAN single point, 18 runs (spin-polarised): from 5 s (12 atoms, 240 k-points, light settings) to 24 s (24 atoms, 128 k-points, light settings) on 16 vCPUs, summing to 3.2 min.", "r²SCAN relaxation, 19 runs (spin-polarised): from 8 s (6 atoms, 392 k-points, 5 steps) to 82 s (24 atoms, 100 k-points, 11 steps) on 16 vCPUs, summing to 9.8 min.", "r²SCAN relaxation, 2 runs (6 atoms, spin-polarised): 28 s (150 k-points, 5 steps) and 63 s (120 k-points, 14 steps) on 4 vCPUs (Intel Xeon).", "r²SCAN single point, 2 runs (12 atoms, 200 k-points, spin-polarised, light settings): 76 to 86 s each on 4 vCPUs (Intel Xeon).", "r²SCAN single point with band energies (6 atoms, 936 k-points, bands at 619 k-points, spin-polarised): 23 s on 16 vCPUs (AMD EPYC).", "r²SCAN single point with density of states (6 atoms, 192 k-points, 1,536-point k-mesh for the density of states, spin-polarised): 19 s on 16 vCPUs (Intel Xeon).", "r²SCAN+SOC single point with density of states (6 atoms, 192 k-points, 1,536-point k-mesh for the density of states): 44 s on 16 vCPUs (Intel Xeon).", "Together these used 4.7 vCPU-hours."]}}